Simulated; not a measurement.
{"step": "CH2N* → HCN* + H*", "face": "Ti₅Si₃(0001)", "about": "Part of a network of reactions for the thermal atomic layer deposition of Ti5Si3 on itself. The slab was cut from the crystal at rev-vdW-DF2's lattice (a = 7.444, c = 5.105 Å), and is 7.7 Å thick, with its lowest 53% of atoms held and Si and Ti outermost. In rev-vdW-DF2 it had the lowest surface energy of 13 endings of 3 low-index faces that aren't polar, each in its smallest cell, at chemical potentials midway between those of the film's equilibria with its two neighbouring solids. It's a magnet in rev-vdW-DF2, with up to 0.3 μB on an atom, and the learned potentials that proposed its structures take no spin. In rev-vdW-DF2's tests of this slab with Cl, CO and an adatom, a finer k-mesh than the energies' moved an energy of adsorption by up to 0.005 eV (0.2%), and more held layers by 0.08 eV (3.8%), where the percentages are of those energies' mean size. The moments lie in the slab's held underside, and the calculated crystal has none. They vary by a few μB a cell with the method and the k-mesh, at little cost in energy. r²SCAN+rVV10 would make the clean slab a stronger magnet, and 10 meV an atom lower than without spin, but that state isn't used.", "method": "Plane-wave PAW DFT in our DFT code. rev-vdW-DF2 made the structures and vibrations, from starts that learned potentials proposed, and r²SCAN+rVV10, optB88-vdW and RPBE are single points on those structures. optB88-vdW is close kin to rev-vdW-DF2, so their agreement shows little, and RPBE has no dispersion, so it binds large fragments too weakly. A star marks what is adsorbed. Each fragment is alone in its cell on a clean face, where a film that grows is crowded and rough. Energies are electronic, with no zero-point energy unless they say so. The slab is Ti54Si36, with its lowest 48 atoms held, in a cell of 1.44 nm² by 22.5 Å, with a dipole correction. Its k-mesh is 2×2 shifted for structures and 3×3 shifted for energies, which are extrapolated from a Gaussian smearing of 0.2 eV. Each energy had a search for lower electronic states. rev-vdW-DF2's also tested for a magnet, and the other methods have spin only where it found one. Wavenumbers are with the slab held still, so by the reduced mass the stretch of a bond to one of its atoms is too low, by up to about half where that atom is much the lighter. Reactants and products are each at their lowest found, and apart, from runs that aren't among those timed here. Atoms count as bonded within 1.22 times the sum of their covalent radii plus 0.1 Å, and hollows of different stacking aren't told apart.", "search": "The learned potential PET-MAD began 18 scans and 40 guesses with the bonds half made, and refined the lowest, which it also tried at 24 other places. Another learned potential climbed from 32 copies of the lowest tops. DFT tried 3 of the lowest paths, and a lower one may exist. Moves between sites and conformers are taken to be faster than the step. One calculator jumped between all these structures, which is the likely cause of any warning on its trajectory's energy.", "known_errors": ["Against 15 barriers of small molecules on Ru, Rh, Ir and NiAl, derived from measurements (three are those of functionals that match molecular beams, one of them RPBE), the mean absolute error was 0.41 eV (46% of the mean size) in rev-vdW-DF2, 0.50 (55%) in r²SCAN+rVV10, 0.35 (39%) in optB88-vdW and 0.16 (18%) in RPBE. On average rev-vdW-DF2 put the 7 from the gas 0.56 eV (77%) too low, the 5 splittings on the surface 0.29 eV (31%) too low and the 3 recombinations 0.28 eV (22%) too high. In rev-vdW-DF2, 29 differences between them of over 0.2 eV (0.87 on average) were 58% off, and 86% had the right sign. So rev-vdW-DF2 missed our pass mark (0.2 eV and 25%, with differences under 50% off and 85% right in sign). RPBE met it. Trends between faces are barely tested. No measured case had a halogen, a precursor or a large ligand, or was on Mo or a silicide.", "A random 162 steps were searched again on PET-MAD alone, about three times as hard and from another seed. In rev-vdW-DF2 its top was over 0.1 eV lower (about 14% of a typical barrier) in 24, and that much higher in 11. Only 10 of the lower ones were converged saddles that lead to the products, and those were at most 0.5 eV lower.", "As a test of the program alone, VASP made r²SCAN+rVV10 single points on the same structures for 1099 steps of smaller fragments without spin. Its barriers differed from our DFT code's by a mean 0.004 eV (0.6% of their mean size), and by at most 0.03."], "outcome": "The top is a saddle that was converged on DFT's forces, with a negative curvature along its mode. DFT relaxations from its two sides gave the structures before and after it. Those could stop at 0.05 eV/Å, so either may be a shelf and no true minimum.", "top_above_the_reactants_eV": {"rev-vdW-DF2": 0.42, "r²SCAN+rVV10": 0.48, "optB88-vdW": 0.49, "RPBE": 0.59, "range": "0.17 eV, 34% of their mean size (0.07 eV without RPBE)"}, "reaction_energy_eV": {"rev-vdW-DF2": -1.67, "r²SCAN+rVV10": -1.76, "optB88-vdW": -1.59, "RPBE": -1.45, "range": "0.31 eV, 19% of their mean size (0.17 eV without RPBE)", "signs": "agree"}, "rates": {"about": "By transition-state theory, at kT/h over the highest in free energy of the top and the two sides, with no tunnelling, diffusion or count of equivalent paths. Where two fragments meet, a constant is per site, and is to be multiplied by both coverages. The adsorbate's atoms vibrate harmonically on a rigid slab, with imaginary modes and those under 50 cm⁻¹ raised to that, which understates the entropy of what is loosely bound.", "°C": [200, 300, 400], "forward": {"rev-vdW-DF2_zero_point_change_to_the_top_eV": -0.13, "rev-vdW-DF2_prefactor_over_the_top_at_300_°C_per_s": "3.6e+12", "log10_rate_constant_per_s": {"rev-vdW-DF2": [9.5, 10.0, 10.4], "r²SCAN+rVV10": [8.8, 9.5, 9.9], "optB88-vdW": [8.7, 9.4, 9.9], "RPBE": [7.6, 8.5, 9.2], "range": [1.9, 1.5, 1.2], "range_without_RPBE": [0.8, 0.6, 0.5]}}, "backward": {"rev-vdW-DF2_zero_point_change_to_the_top_eV": -0.05, "rev-vdW-DF2_prefactor_over_the_top_at_300_°C_per_s": "1.3e+13", "log10_rate_constant_per_s": {"rev-vdW-DF2": [-8.8, -4.9, -2.2], "r²SCAN+rVV10": [-10.3, -6.2, -3.3], "optB88-vdW": [-8.7, -4.8, -2.1], "RPBE": [-8.1, -4.4, -1.7], "range": [2.2, 1.8, 1.6], "range_without_RPBE": [1.6, 1.4, 1.2]}}}, "in_rev-vdW-DF2": {"apart": {"CH2N*": "C to 1 Ti; N to 3 Ti", "HCN*": "C to 1 Si and 2 Ti; N to 3 Ti", "H*": "H to 3 Ti"}, "along_the_path": {"before": {"eV_against_the_top_on_the_structures_mesh": -0.41, "parting_C1–H3_Å": 1.15, "bonded": "C to 2 Ti; H to 1 Ti; N to 3 Ti"}, "top": {"eV_against_the_top_on_the_structures_mesh": 0.0, "parting_C1–H3_Å": 1.64, "bonded": "C to 1 Si and 2 Ti; H to 1 Ti; N to 3 Ti"}, "after": {"eV_against_the_top_on_the_structures_mesh": -0.56, "parting_C1–H3_Å": 2.85, "bonded": "C to 1 Si and 2 Ti; H to 1 Si and 1 Ti; N to 3 Ti"}}, "at_the_top": {"bonds_to_the_slab_Å": {"C1–Si(s)": [2.07], "C1–Ti(s)": [2.14, 2.37], "H3–Ti(s)": [1.77], "N4–Ti(s)": [1.94, 2.06, 2.15]}, "own_bonds_Å": {"C1–H2": 1.1, "C1–N4": 1.37}, "bader_charge_e": -1.79, "bader_charges_e": {"C1": -0.25, "H2": 0.07, "H3": -0.22, "N4": -1.4}, "work_function_eV": {"clean": 4.54, "with_it": 4.46}, "d_band_centre_of_the_bonded_atoms_when_clean_eV": 0.95, "moment_of_the_cell_μB": {"clean": 2.07, "with_it": 1.84}, "largest_move_of_a_slab_atom_Å": 0.28, "wavenumbers_cm-1": "834i 308 334 400 412 553 621 932 1109 1179 1555 2993", "structure_Å": "C1 0.00 0.00 1.34; H2 -0.29 0.04 2.40; H3 0.63 -1.51 1.53; N4 1.00 0.81 0.88; Ti(s) 1.13 -1.09 -0.11; Ti(s) -0.49 1.73 -0.20; Si(s) -1.43 -0.64 0.00; Ti(s) 2.46 1.61 -0.13"}}, "doubts": ["Some of these results are doubtful; see the notes after them."], "notes_on_the_results": {"doubts": ["CH2N* has no spin in r²SCAN+rVV10, which would make the slab a stronger magnet. Its energy includes rev-vdW-DF2's change with spin less the clean slab's, of -0.01 eV.", "CH2N* had the program's warning on its electronic state: unconfirmed state.", "HCN* has no spin in r²SCAN+rVV10, which would make the slab a stronger magnet. Its energy includes rev-vdW-DF2's change with spin less the clean slab's, of -0.01 eV.", "HCN* had the program's warning on its electronic state: unconfirmed state.", "H* has no spin in r²SCAN+rVV10, which would make the slab a stronger magnet. Its energy includes rev-vdW-DF2's change with spin less the clean slab's, of -0.03 eV.", "H* had the program's warning on its electronic state: changed order, unconfirmed state.", "The top has no spin in r²SCAN+rVV10, which would make the slab a stronger magnet. Its energy includes rev-vdW-DF2's change with spin less the clean slab's, of -0.01 eV.", "The top had the program's warning on its electronic state: unconfirmed state."]}, "run_times": ["a search for a fragment's poses with the learned potential PET-MAD (94 atoms): 308 s on 16 vCPUs (Intel Xeon).", "a search for a step's saddles with the learned potential PET-MAD (94 atoms): 549 s on 16 vCPUs (AMD EPYC).", "rev-vdW-DF2 search for a saddle and its ends in our DFT code, with the learned potential PET-MAD choosing the steps, 2 runs (94 atoms): 1,964 to 2,567 s each on 16 vCPUs (AMD EPYC, Intel Xeon).", "rev-vdW-DF2 relaxation of a slab in our DFT code (90 atoms): 360 s on 16 vCPUs (AMD EPYC).", "rev-vdW-DF2 single point on a slab in our DFT code, with a search for lower electronic states, 5 runs (90 to 94 atoms): 71 to 2,087 s each on 16 vCPUs (AMD EPYC, Intel Xeon).", "r²SCAN+rVV10 single point on a slab in our DFT code, with a search for lower electronic states, 2 runs (90 to 94 atoms): 187 to 277 s each on 16 vCPUs (AMD EPYC, Intel Xeon).", "optB88-vdW single point on a slab in our DFT code, with a search for lower electronic states, 2 runs (90 to 94 atoms): 1,603 to 3,129 s each on 16 vCPUs (Intel Xeon).", "RPBE single point on a slab in our DFT code, with a search for lower electronic states, 2 runs (90 to 94 atoms): 799 to 829 s each on 16 vCPUs (AMD EPYC).", "searches for saddles and their ends with a learned potential, and not DFT (94 atoms): 39 s on one shared H100.", "rev-vdW-DF2 force constants of an adsorbate by finite differences in our DFT code (94 atoms): 857 s on 16 vCPUs (AMD EPYC)."]}